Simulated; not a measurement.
{"formula": "SrPO3F", "space_group": "P2_1/c", "property": "Seebeck coefficient against doping and temperature", "of": {"carriers": "electrons"}, "method": {"name": "Boltzmann equation at a constant relaxation time, on HSE06's bands with spin–orbit coupling, as our own script fitted them to its levels and r²SCAN's", "program": "The DFT code and BoltzTraP2 26.3.1"}, "notes": ["BoltzTraP2 interpolated the bands from 137 k-points that symmetry leaves distinct, and misses further points near the edges by about 2 meV.", "Each mass is that of one parabolic band with as many electrons and the same conductivity or Seebeck coefficient.", "The values without an axis are for grains of all orientations side by side. In so low a symmetry the axes are the conductivity's principal ones, which are found anew at each doping and temperature.", "While one sign of carrier conducts, the coefficient depends on how the relaxation time changes with energy, and not on its length. The second set of values has scattering in proportion to the density of states, which in doped crystals missed measurements by more, nearly always falling short, and sometimes had the wrong sign.", "The highest power factor is sought among the dopings of 10¹⁷ to 10²¹ per cm³ that give the coefficient the carriers' own sign, and leave the Fermi level within 0.5 eV of the gap.", "Doping only moves the Fermi level in the static crystal's bands, which is crude at 10²¹ per cm³. Phonon drag and polarons are left out, and whether the crystal can be so doped or so heated isn't calculated.", "The remaining notes are on the crystal's structure and ground state.", "The gap in r²SCAN is typically 20 to 30% too narrow, by our tests."], "caution": "Some of these results are doubtful; see the notes after them.", "values": {"net_doping_per_cm3": [1e+18, 1e+19, 1e+20, 1e+21], "seebeck_coefficient_microvolt_per_K": {"300 K": [-399, -209, -66, null], "600 K": [-489, -294, -121, null], "900 K": [-542, -346, -162, null]}, "seebeck_coefficient_with_scattering_by_density_of_states_microvolt_per_K": {"300 K": [-350, -167, -44, null], "600 K": [-442, -248, -86, null], "900 K": [-494, -298, -121, null]}, "seebeck_coefficient_by_axis_microvolt_per_K": {"best conducting": {"300 K": [-399, -209, -66, null], "600 K": [-489, -294, -121, null], "900 K": [-542, -346, -162, null]}, "second": {"300 K": [-399, -209, -66, null], "600 K": [-489, -294, -121, null], "900 K": [-542, -346, -162, null]}, "third": {"300 K": [-399, -209, -66, null], "600 K": [-489, -293, -120, null], "900 K": [-542, -346, -163, null]}}, "conductivity_over_relaxation_time_1e18_per_ohm_m_s": {"300 K": [0.058, 0.58, 5.6, null], "600 K": [0.057, 0.57, 5.5, null], "900 K": [0.056, 0.56, 5.5, null]}, "conductivity_over_relaxation_time_by_axis_1e18_per_ohm_m_s": {"best conducting": {"300 K": [0.062, 0.62, 6.0, null], "600 K": [0.061, 0.61, 5.9, null], "900 K": [0.06, 0.59, 5.8, null]}, "second": {"300 K": [0.058, 0.57, 5.6, null], "600 K": [0.057, 0.56, 5.5, null], "900 K": [0.055, 0.55, 5.4, null]}, "third": {"300 K": [0.054, 0.54, 5.2, null], "600 K": [0.053, 0.53, 5.2, null], "900 K": [0.052, 0.52, 5.1, null]}}, "fermi_level_above_the_conduction_band_bottom_eV": {"300 K": [-0.05, 0.02, 0.16, null], "600 K": [-0.16, -0.04, 0.14, null], "900 K": [-0.29, -0.11, 0.12, null]}, "conductivity_mass_in_electron_masses": {"300 K": [0.49, 0.49, 0.5, null], "600 K": [0.5, 0.5, 0.51, null], "900 K": [0.51, 0.51, 0.52, null]}, "seebeck_mass_in_electron_masses": {"300 K": [0.48, 0.48, 0.49, null], "600 K": [0.48, 0.48, 0.49, null], "900 K": [0.49, 0.49, 0.49, null]}, "highest_power_factor_over_relaxation_time_1e10_W_per_m_K2_s": {"300 K": 2.9, "600 K": 8.1, "900 K": 15}, "doping_at_that_power_factor_per_cm3": {"300 K": 3e+19, "600 K": 9e+19, "900 K": 2e+20}, "seebeck_coefficient_at_that_power_factor_microvolt_per_K": {"300 K": -129, "600 K": -130, "900 K": -134}, "gap_of_these_bands_eV": 7.43}, "structure": {"cell": {"a": 6.707, "b": 7.118, "c": 8.724, "beta": 128.26}, "sites": [["Sr", "4e", 0.1651, 0.1376, 0.271], ["P", "4e", 0.2839, 0.6451, 0.1799], ["O", "4e", 0.1152, 0.6831, 0.6172], ["O", "4e", 0.1985, 0.0136, 0.741], ["O", "4e", 0.3529, 0.5994, 0.0494], ["F", "4e", 0.4419, 0.2042, 0.1224]], "relaxed_in": "r²SCAN", "starting_structure": "a calculated one from the Materials Cloud three-dimensional crystals database, as copied in the data set Massive Atomic Diversity"}, "ground_state": {"method": "r²SCAN", "program": "dft", "energy_above_hull_meV_per_atom": 0, "magnetic_order": "none"}, "notes_on_the_results": {"notes": ["The bands are r²SCAN's, corrected by a fit to HSE06's own levels at 36 k-points. Near the edges the fit misses a point that is left out of it by about 1 meV, on average.", "The bands have a gap of 7.43 eV, against a gap of 6.32 eV in r²SCAN with spin–orbit coupling.", "Within 0.3 eV of their bottom, the conduction bands have minima at Γ (one valley).", "A null Seebeck coefficient at one doping is where the Fermi level would lie over 0.5 eV beyond the gap, which wasn't calculated."], "on_the_method": {"known_error": "In our only tests with gaps over 1 eV in r²SCAN, on three oxides and TiCoSb, whose gaps reach 2.2 eV, it fell short of all 14 measured coefficients, typically by a third."}}, "run_times": {"this_property": ["r²SCAN+SOC single point with band energies, 5 runs (24 atoms, 36 k-points): from 17 s (bands at 4 k-points) to 93 s (bands at 91 k-points) on 16 vCPUs (AMD EPYC), summing to 3.9 min.", "Gaussian-process model of a hybrid's correction to the bands, 3 runs: 1 s each on 4 vCPUs (AMD EPYC), summing to 3 s.", "HSE06+SOC single point with band energies, 2 runs (24 atoms, 12 k-points, light settings): 2.2 min (bands at 12 k-points) and 2.7 min (bands at 18 k-points) on 32 vCPUs (AMD EPYC).", "BoltzTraP2, band interpolation and Boltzmann transport (24 atoms, 13 bands, 137 irreducible k-points): 4 s on 4 vCPUs (AMD EPYC).", "BoltzTraP2, band interpolation and search for valleys (24 atoms, 13 bands, 137 irreducible k-points): 2 s on 4 vCPUs (AMD EPYC).", "Together these used 3.7 vCPU-hours."]}}